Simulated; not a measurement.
{"formula": "LaNiB3O7", "space_group": "Cmme", "property": "surface energy and band edges", "of": {"face": "(0 0 1)", "termination": "half a plane of B, with 2 B at 0.18 Å and 5 O at 0.83 Å beneath it as cut"}, "method": {"name": "r²SCAN+U (U = 2.4 eV on Ni) on a slab, with HSE06 for the band edges that are marked so", "program": "dft", "known_error": "Magnets with a gap are untested, and on ten faces of other crystals ionisation energies were on average 0.8 eV too low in r²SCAN and 0.4 eV off in HSE06, and up to 1.7 and 1.1 too low. No slab in those tests had a U."}, "notes": ["The slab was started in the crystal's magnetic order, and no other was tried at the face.", "The band edges are the crystal's own, and leave out the face's states in the gap.", "The moments are sizes, for each element's outermost atoms, however deep those lie. Each is within a sphere whose radius is about 0.4 of its atom's shortest bond, so a change in that bond at the face changes the value by that alone.", "The cut leaves half of one plane on each side, and a face that ends in a whole plane can have very different values.", "The cut breaks 16.8 B–O (1.40 to 1.48 Å) bonds per nm², for the two new faces together.", "With a U, the d or f electrons at a face may have several states, and no other was sought.", "The slab is bare and stoichiometric. A learned potential (PET-OMat) chose its cut and starting positions, from which r²SCAN+U relaxed it, with its middle held. A reconstruction may have been missed.", "The remaining notes are on the crystal's structure and ground state.", "In our tests on oxides of divalent Mn or Ni, the gap in r²SCAN with a U was mostly too narrow, by up to 1.8 eV.", "r²SCAN+U can choose the wrong magnetic order, or give one to a crystal that really has none."], "caution": "Some of these results are doubtful; see the notes after them.", "structure": {"cell": {"a": 8.032, "b": 11.842, "c": 4.605}, "sites": [["La", "4e", 0.25, 0.25, 0], ["Ni", "4c", 0, 0, 0], ["B", "4b", 0.25, 0, 0.5], ["B", "8m", 0, 0.135, 0.4598], ["O", "4g", 0, 0.25, 0.3258], ["O", "8m", 0, 0.1398, 0.7636], ["O", "16o", 0.1475, 0.0758, 0.3177]], "relaxed_in": "r²SCAN+U (U = 2.4 eV on Ni)", "starting_structure": "a calculated one from the Open Quantum Materials Database", "slab": {"atoms": 120, "thickness_A": 23.0, "surface_cell": {"a": 7.15, "b": 7.15, "gamma": 111.7}}}, "values": {"surface_energy_J_per_m2": 1.57, "ionisation_energy_eV": 7.21, "electron_affinity_eV": 3.28, "ionisation_energy_hse06_eV": 7.98, "electron_affinity_hse06_eV": 2.85, "gap_at_face_eV": 2.63, "empty_surface_states_below_conduction_bottom_eV": 1.3, "tensile_surface_stress_averaged_over_directions_N_per_m": 3.6, "outer_atoms_move_out_from_slab_middle_A": {"B": 0.07}, "moment_within_spheres_of_topmost_atoms_μB": {"Ni": 1.67}, "their_moment_within_spheres_in_the_crystal_μB": {"Ni": 1.68}}, "ground_state": {"method": "r²SCAN+U", "program": "dft", "energy_above_hull_meV_per_atom": 0, "magnetic_order": "antiferromagnetic"}, "notes_on_the_results": {"notes": ["Relaxing forms new B–O bonds of 1.39 Å in place of severed ones.", "It moves O atoms by up to 2.2 Å, so the values are of a face that has rearranged, and may no longer end as it was cut."]}, "run_times": {"this_property": ["The learned potential PET-OMat, first guess at the structure, which DFT may not use (24 atoms): 12 s on 4 vCPUs (AMD EPYC).", "The learned potential PET-OMat, screening and relaxations of candidate slabs, 4 runs: from 3.2 min (at most 96 atoms, 1 face) to 7.8 min (at most 96 atoms, 11 faces) on 16 vCPUs (AMD EPYC), summing to 20 min.", "r²SCAN+U relaxation in a fixed cell, 6 runs (spin-polarised, cell with vacuum): from 96 s (96 atoms, 6 k-points, 6 steps) to 4.0 min (144 atoms, 6 k-points, 6 steps) on 16 vCPUs (AMD EPYC), summing to 15 min.", "r²SCAN+U single point, 16 runs (spin-polarised): from 10 s (24 atoms, 60 k-points) to 8.4 min (72 atoms, 96 k-points, cell with vacuum) on 16 vCPUs (AMD EPYC), summing to 25 min.", "r²SCAN+U single point with band energies, 3 runs (spin-polarised, cell with vacuum): from 2.3 min (120 atoms, 9 k-points, bands at 20 k-points) to 6.5 min (144 atoms, 9 k-points, bands at 17 k-points) on 16 vCPUs (AMD EPYC), summing to 13 min.", "r²SCAN+U single point with band energies, 2 runs (24 atoms, bands at 1 k-point, spin-polarised): 22 s (36 k-points) and 23 s (45 k-points) on 4 vCPUs (AMD EPYC).", "HSE06 single point with band energies (24 atoms, 36 k-points, bands at 4 k-points, spin-polarised): 42 s on 16 vCPUs (AMD EPYC).", "HSE06 single point, 3 runs (4 k-points, spin-polarised, cell with vacuum): from 2.9 min (72 atoms) to 6.4 min (96 atoms) on 16 vCPUs (AMD EPYC), summing to 13 min.", "Together these used 23 vCPU-hours.", "These runs were for 4 cuts of its faces together."]}}